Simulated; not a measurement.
{"reaction": "[Y(H₂O)₈]³⁺ + NO₃⁻ ⇌ [Y(NO₃)(H₂O)₇]²⁺ + H₂O", "what": "Binding of NO₃⁻, to give Y(III) with 1 × nitrate, at a net charge of +2", "ligand": {"name": "nitrate", "as_a_neutral_molecule": "HNO₃", "SMILES_without_its_movable_protons,_and_with_its_donors_numbered": "[O-:1][N+]([O-:2])=[O:3]"}, "about": "An equilibrium in water at 25 °C and infinite dilution, of the sort that decides what wet etches, cleans and polishes dissolve and keep in solution. A complex here has one central atom, and is given in its lowest form found, with whatever number of bound waters that has. Ions and ligands are crossed to fill series, so many of these species would really precipitate, polymerise or react further, or form too slowly to be seen, and none of that is considered.", "series": ["Binding of NO₃⁻, to give M(III) with 1 × nitrate, at a net charge of +2", "Binding of L, with a charge of −1, to give Y(III) with 1 × L, at a net charge of +2", "Binding of NO₃⁻, to give Y(III) with n × nitrate, at a net charge of +3 − n"], "method": {"solvent": "There are two models of the water, both inside a continuum. The fuller one gives each solute 12 explicit outer waters, beyond any that are bound to its centre. The other has no outer waters. The continuum has no hydrogen bonds, and hydrates small or highly charged ions too weakly, so without outer waters a reaction that neutralises charge is often too favourable by many powers of ten.", "structures": "The learned potential OrbMol-v2, with a cheap continuum and corrections from DFT, searched the number of bound waters, the donors, the protons' places, the shape and the conformation. The lowest forms were then relaxed in B3LYP-D4 by PySCF, in C-PCM water with SMD's radii, with def2-SVP on H to F, def2-TZVP on heavier atoms (less the main groups' f functions), and diffuse functions on N, chalcogens and halogens. They were ranked by their free energy in ωB97M-V, the main method, less 8 kJ/mol for each bound water, which is our estimate of its gain from outer waters. The lowest was given outer waters, as were any close second and any likely form with one or two more bound waters, which may last only among outer ones. The lowest of those was then taken, by that method and the potential's vibrations, or by DFT's own where those were in doubt. It's used in every method. The model with no outer waters uses the form from which that cluster was begun, which needn't be its own lowest. Except under its clusters, a species is described below as it is with no outer waters.", "outer_waters": "The learned potential searched about 250 arrangements of the outer waters on that form, and B3LYP-D4 relaxed the whole of the likeliest cluster in which the solute keeps its protons and ligands. Its vibrations are from one-sided differences of DFT's forces, less the potential's estimate of their anharmonic error. A solute X has the chemical potential of X(H₂O)₁₂, less that of (H₂O)₁₂ at a twelfth of the liquid's concentration. One minimum so stands for the liquid's many arrangements. Bound waters may come off as it relaxes, which leaves more than 12 outer ones, and those further ones are subtracted at water's own chemical potential. The solute's conformation isn't searched again among the waters, so it may keep an inner hydrogen bond that they would really open. A free ligand, or an ion with only water's ligands, usually has the mean of two or three independent searches. Any CCSD(T) value with outer waters is ωB97M-V's, plus what CCSD(T) changes in the reaction without them, in which each proton is for this counted as H₃O⁺ less H₂O. There is none if a species has another form among the waters.", "free_energies": "All methods share the terms for nuclear motion: a rigid rotor with B3LYP-D4's unscaled harmonic vibrations, from differences of its forces, with Grimme's free-rotor entropy for modes under about 100 cm⁻¹. Small imaginary wavenumbers, which waters' nearly free turns often give, count as real. The terms include the spin's multiplicity and the symmetry number, which for a complex and its clusters is that of its donors on the nearest ideal polyhedron, halved if it's chiral and its ligand isn't. A linear complex has the whole molecule's, if that is larger. Other forms, conformers and orbital degeneracy aren't counted. Solutes are at 1 mol/L, and water is the pure liquid.", "energies": "Final energies are single points by PySCF, in the def2-TZVPD basis with density fitting, in SMD's continuum of water at 25 °C, with SMD18's radii for Br and I and at least 2 Å for each metal. Elements past Kr have def2's scalar-relativistic core potentials, and there is no other relativity, no spin–orbit coupling and no counterpoise correction. The second continuum is C-PCM, with 1.2 times the van der Waals radii (1.32 Å for H, and at least 2.4 Å for metals) and no surface tensions. The values in a vacuum are on the same structures. There most ions with two or more negative charges don't bind their last electrons, which only the basis holds in. CCSD(T) is a composite estimate of its basis limit in a vacuum, with ωB97M-V's solvation energy added: Hartree–Fock in quadruple zeta, MP2's correlation extrapolated from triple and quadruple zeta (both by PySCF), and Psi4's DLPNO-CCSD(T) less its local MP2 in triple zeta, with its normal cut-offs, but for a tight one on pairs and looser ones on triples. The bases are jun-cc-pV(n+d)Z for H, B to F and Al to Cl, cc-pwCVnZ for the d block, and aug-cc-pwCVnZ less its highest diffuse shell for the heavier p block, with core potentials from Cu on. The d block's outer cores and the heavier p block's d shells are correlated, and other cores are frozen. On 14 small reactions of ours, the local approximation was 0.014 eV (0.6% of their mean size) from canonical CCSD(T) on average, and at most 0.04 eV (3%), and bound every complex a little too weakly.", "water": "With outer waters, a water molecule's chemical potential is the step from (H₂O)₁₂ to (H₂O)₁₃, by the means of about 16 searches of each. Without them, it's that of one molecule in the continuum, at 55.34 mol/L.", "properties": "Charges, spins and Wiberg's bond orders are of ωB97M-V's orbitals in SMD, in intrinsic atomic orbitals that are built on the free atoms' Hartree–Fock orbitals. The frontier levels are that calculation's too, where the lowest empty one is often a diffuse state, and the dipole is about the centre of mass.", "tests": "Of 464 species that were searched again with twice the starts, 13 came out over 14 kJ/mol lower with outer waters, which is 2.5 powers of ten in a constant, and 13 as much higher. The largest fall was 25 kJ/mol. Of 925 searches of outer waters on ions that had several, 1 ended over 25 kJ/mol above their middle one, or the lower of two. Such a stray is left out, but wouldn't be noticed in a complex with a ligand, which nearly always has only one. In 189 reactions with no outer waters, ωB97M-V/def2-QZVPPD was 2.9 kJ/mol from the main method on average (4.2% of their free energies' mean size). In 189 reactions with no outer waters, ωB97M-V by Psi4 was 0.9 kJ/mol from the main method on average (1.3% of their free energies' mean size).", "runs": "The runs below include those on rival forms, whose warnings needn't apply to the forms that are used."}, "results": [{"model": "with 12 outer waters", "equation": "[Y(H₂O)₈]³⁺ + NO₃⁻ ⇌ [Y(NO₃)(H₂O)₇]²⁺ + H₂O", "known_error": "Against 553 binding constants that were measured, or follow from measured constants, ωB97M-V's values with 12 outer waters were 2.5 powers of ten off on average (50% of their mean size), with a mean error of +1.8. The other methods' average misses were: PBE0-D3(BJ) 3.3, r²SCAN-D4 2.9, CCSD(T) 2.5 (on 131). Between like-charged cases that differ only in the ion or the ligand, the 2741 changes were off by 67% of their measured mean size, and 92% of the 1754 of a power of ten or more had the right sign. Within one oxidation state, the 2708 changes were off by 67% of their measured mean size, and 92% of the 1736 of a power of ten or more had the right sign. The check of ωB97M-V, whose marks were 2 powers of ten, 50% and 85%, was missed. For the 270 with a ligand that we class, like this one, as binding by one donor, the mean error was +0.3, with a standard deviation of 1.9. For the 51 with this case's charges, the mean error was +0.3, with a standard deviation of 2.1. For the 5 with this ion, the mean error was +0.7, with a standard deviation of 1.1. For the 27 with this ligand, the mean error was +0.6, with a standard deviation of 1.5.", "scatter": "Independent searches of one solute's outer waters scatter by about 6 kJ/mol, which here is a standard deviation of about 1.4 in the value.", "log₁₀ K of binding": {"ωB97M-V": 3.2, "PBE0-D3(BJ)": 3.8, "r²SCAN-D4": 3.6}, "agreement": "The 3 methods agree in sign, and span 0.6, or 19% of ωB97M-V's value. They share the structures and the model of the water, whose errors aren't in that spread."}, {"model": "with no outer waters", "equation": "[Y(H₂O)₈]³⁺ + NO₃⁻ ⇌ [Y(NO₃)(H₂O)₇]²⁺ + H₂O", "known_error": "Against 553 binding constants that were measured, or follow from measured constants, ωB97M-V's values with no outer waters were 9.3 powers of ten off on average (185% of their mean size), with a mean error of +9.3. The other methods' average misses were: PBE0-D3(BJ) 10.0, r²SCAN-D4 10.1, LC-ωPBE-D3(BJ) 10.4, CCSD(T) 9.1 (on 188). Between like-charged cases that differ only in the ion or the ligand, the 2741 changes were off by 121% of their measured mean size, and 93% of the 1754 of a power of ten or more had the right sign. Within one oxidation state, the 2708 changes were off by 120% of their measured mean size, and 93% of the 1736 of a power of ten or more had the right sign. The check of ωB97M-V, whose marks were 2 powers of ten, 50% and 85%, was missed. For the 270 with a ligand that we class, like this one, as binding by one donor, the mean error was +6.9, with a standard deviation of 5.1. For the 51 with this case's charges, the mean error was +10.5, with a standard deviation of 5.4. For the 5 with this ion, the mean error was +8.9, with a standard deviation of 4.3. For the 27 with this ligand, the mean error was +2.0, with a standard deviation of 1.7.", "log₁₀ K of binding": {"ωB97M-V": 2.0, "PBE0-D3(BJ)": 0.8, "r²SCAN-D4": 2.4, "LC-ωPBE-D3(BJ)": 0.7, "CCSD(T)": 3.1}, "agreement": "The 5 methods agree in sign, and span 2.4, or 120% of ωB97M-V's value. They share the structures and the model of the water, whose errors aren't in that spread.", "in_another_continuum": {"ωB97M-V in C-PCM": 5.9}}], "free_energy's_parts_kJ_per_mol": {"ωB97M-V energy in a vacuum": -1066.7, "ωB97M-V SMD solvation": 1033.7, "B3LYP-D4 nuclear motion, with spin and symmetry": 21.7, "total with no outer waters": -11.3, "ωB97M-V change to the model with outer waters": -6.9, "total with 12 outer waters": -18.2}, "species": [{"species": "[Y(H₂O)₈]³⁺", "spin": "singlet", "coordination_number": 8, "shape": "square antiprismatic", "bonds_to_the_centre": [{"donor": "H₂O", "B3LYP-D4_lengths_Å": [2.389, 2.391, 2.397, 2.399, 2.399, 2.401, 2.405, 2.406], "ωB97M-V_bond_orders": [0.32, 0.32, 0.32, 0.32, 0.32, 0.32, 0.31, 0.31]}], "ωB97M-V_charges_e": {"Y": 1.52, "H₂O, on average": 0.18}, "most_positive_proton": {"on": "O", "ωB97M-V_charge_e": 0.436, "B3LYP-D4_bond_length_Å": 0.971}, "ωB97M-V_levels_eV": {"highest filled": -12.444, "lowest empty": 0.208}, "ωB97M-V_dipole_D": 4.04, "ωB97M-V_SMD_solvation_energy_kJ_per_mol": -1834.4, "CCSD_T1_diagnostic": 0.0097, "B3LYP-D4_zero_point_energy_kJ_per_mol": 503.0, "symmetry_number": 8, "searched": {"relaxations by the learned potential": 264, "constitutions ranked by DFT": 12, "forms that DFT began to relax": 6}, "other_forms": [{"form": "[Y(H₂O)₉]³⁺", "spin": "singlet", "shape": "tricapped trigonal prismatic", "donors": {"H₂O": 9}, "free_energy_above_it_with_no_outer_waters_kJ_per_mol": {"ωB97M-V": 13.3, "PBE0-D3(BJ)": 19.5, "r²SCAN-D4": 11.7, "LC-ωPBE-D3(BJ)": 20.9}}], "forms_compared_with_outer_waters": {"about": "Each is from its own search, and as DFT left it. Their free energies are by ωB97M-V and the learned potential's vibrations, and are unsure by about 10 kJ/mol. ", "forms": [{"form": "[Y(H₂O)₈]³⁺", "spin": "singlet", "shape": "square antiprismatic", "donors": {"H₂O": 8}, "free_energy_kJ_per_mol": 0}, {"form": "[Y(H₂O)₉]³⁺", "spin": "singlet", "shape": "tricapped trigonal prismatic", "donors": {"H₂O": 9}, "free_energy_kJ_per_mol": 8}]}, "its_clusters_with_outer_waters": [{"hydrogen_bonds_given_to_the_outer_waters": 13, "hydrogen_bonds_taken_from_them": 3, "ωB97M-V_charge_on_them_e": 0.74, "B3LYP-D4_bonds_to_the_centre_Å": {"H₂O": [2.378, 2.38, 2.394, 2.396, 2.405, 2.412, 2.413, 2.464]}, "ωB97M-V_chemical_potential_less_that_with_no_outer_waters_kJ_per_mol": -17.4}, {"hydrogen_bonds_given_to_the_outer_waters": 15, "hydrogen_bonds_taken_from_them": 4, "ωB97M-V_charge_on_them_e": 0.79, "B3LYP-D4_bonds_to_the_centre_Å": {"H₂O": [2.383, 2.395, 2.408, 2.412, 2.413, 2.431, 2.438, 2.44]}, "ωB97M-V_chemical_potential_less_that_with_no_outer_waters_kJ_per_mol": -18.0}]}, {"species": "NO₃⁻", "spin": "singlet", "ωB97M-V_most_negative_donor's_charge_e": -0.6, "ωB97M-V_levels_eV": {"highest filled": -9.76, "lowest empty": 1.329}, "ωB97M-V_dipole_D": 0.0, "ωB97M-V_SMD_solvation_energy_kJ_per_mol": -255.6, "CCSD_T1_diagnostic": 0.0188, "B3LYP-D4_zero_point_energy_kJ_per_mol": 36.6, "symmetry_number": 6, "searched": {"relaxations by the learned potential": 132, "constitutions ranked by DFT": 1, "forms that DFT began to relax": 1}, "its_clusters_with_outer_waters": [{"hydrogen_bonds_given_to_the_outer_waters": 0, "hydrogen_bonds_taken_from_them": 5, "ωB97M-V_charge_on_them_e": -0.22, "ωB97M-V_chemical_potential_less_that_with_no_outer_waters_kJ_per_mol": 8.0}, {"hydrogen_bonds_given_to_the_outer_waters": 0, "hydrogen_bonds_taken_from_them": 5, "ωB97M-V_charge_on_them_e": -0.22, "ωB97M-V_chemical_potential_less_that_with_no_outer_waters_kJ_per_mol": 6.3}, {"hydrogen_bonds_given_to_the_outer_waters": 0, "hydrogen_bonds_taken_from_them": 6, "ωB97M-V_charge_on_them_e": -0.24, "ωB97M-V_chemical_potential_less_that_with_no_outer_waters_kJ_per_mol": 8.5}]}, {"species": "[Y(NO₃)(H₂O)₇]²⁺", "spin": "singlet", "coordination_number": 9, "shape": "capped square antiprismatic", "bonds_to_the_centre": [{"donor": "O of NO₃", "B3LYP-D4_lengths_Å": [2.469, 2.564], "ωB97M-V_bond_orders": [0.28, 0.23]}, {"donor": "H₂O", "B3LYP-D4_lengths_Å": [2.393, 2.411, 2.412, 2.425, 2.428, 2.435, 2.447], "ωB97M-V_bond_orders": [0.32, 0.31, 0.31, 0.3, 0.3, 0.3, 0.28]}], "ωB97M-V_charges_e": {"Y": 1.45, "NO₃": -0.68, "H₂O, on average": 0.18}, "most_positive_proton": {"on": "O", "ωB97M-V_charge_e": 0.435, "B3LYP-D4_bond_length_Å": 0.971}, "ωB97M-V_levels_eV": {"highest filled": -10.902, "lowest empty": 0.31}, "ωB97M-V_dipole_D": 25.01, "ωB97M-V_SMD_solvation_energy_kJ_per_mol": -1025.5, "CCSD_T1_diagnostic": 0.0135, "B3LYP-D4_zero_point_energy_kJ_per_mol": 486.6, "symmetry_number": 1, "searched": {"relaxations by the learned potential": 176, "constitutions ranked by DFT": 15, "forms that DFT began to relax": 9}, "other_forms": [{"form": "[Y(NO₃)(H₂O)₆]²⁺", "spin": "singlet", "shape": "square antiprismatic", "donors": {"O of NO₃": 2, "H₂O": 6}, "free_energy_above_it_with_no_outer_waters_kJ_per_mol": {"ωB97M-V": -0.5, "PBE0-D3(BJ)": -6.9, "r²SCAN-D4": 0.4, "LC-ωPBE-D3(BJ)": -7.4}}], "B3LYP-D4_harmonic_wavenumbers_cm⁻¹": "62i 39 59 66 70 98 100 110 122 125 126 129 133 142 145 154 157 176 180 187 192 206 217 231 240 245 248 259 270 282 290 300 306 321 326 345 346 381 472 482 490 494 502 514 607 726 766 832 1104 1332 1507 1560 1562 1569 1571 1572 1575 1596 3750 3752 3754 3756 3758 3759 3760 3829 3830 3832 3834 3836 3838 3840", "B3LYP-D4_atoms_Å": "Y 0.000 0.000 0.000; O -1.101 -2.077 1.023; N -2.252 -1.564 1.077; O -2.340 -0.355 0.704; O -3.230 -2.191 1.462; O -0.604 2.118 0.982; O -1.410 1.206 -1.576; O 2.063 1.153 0.637; O -0.861 -1.530 -1.678; O 0.334 -0.169 2.396; O 1.280 0.482 -1.987; O 1.641 -1.742 0.033; H 2.900 0.745 0.363; H -0.396 -2.373 -1.792; H 0.301 -1.051 2.800; H 2.497 -1.578 -0.393; H 2.249 0.491 -1.939; H -0.750 2.880 0.399; H -2.282 1.489 -1.257; H 2.135 2.089 0.392; H -0.997 -1.175 -2.570; H -0.093 2.453 1.736; H -1.028 1.981 -2.017; H 1.057 0.014 -2.807; H 1.847 -2.141 0.894; H 1.174 0.226 2.680", "forms_compared_with_outer_waters": {"about": "Each is from its own search, and as DFT left it. Their free energies are by ωB97M-V and the learned potential's vibrations, and are unsure by about 10 kJ/mol. ", "forms": [{"form": "[Y(NO₃)(H₂O)₇]²⁺", "spin": "singlet", "shape": "dodecahedral", "donors": {"O of NO₃": 1, "H₂O": 7}, "free_energy_kJ_per_mol": 0}, {"form": "[Y(NO₃)(H₂O)₆]²⁺", "spin": "singlet", "shape": "dodecahedral", "donors": {"O of NO₃": 2, "H₂O": 6}, "free_energy_kJ_per_mol": 20}]}, "its_clusters_with_outer_waters": [{"its_form_in_this_cluster": {"form": "[Y(NO₃)(H₂O)₇]²⁺", "spin": "singlet", "shape": "dodecahedral", "donors": {"O of NO₃": 1, "H₂O": 7}}, "hydrogen_bonds_given_to_the_outer_waters": 14, "hydrogen_bonds_taken_from_them": 4, "ωB97M-V_charge_on_them_e": 0.71, "B3LYP-D4_bonds_to_the_centre_Å": {"O of NO₃": [2.428], "H₂O": [2.362, 2.372, 2.376, 2.394, 2.442, 2.452, 2.453]}, "ωB97M-V_chemical_potential_less_that_with_no_outer_waters_kJ_per_mol": -26.0}], "the_first_cluster's_B3LYP-D4_atoms_Å": "Y 0.000 0.000 0.000; O -1.875 -3.322 0.781; N -2.473 -2.294 0.425; O -2.007 -1.158 0.727; O -3.539 -2.364 -0.211; O -0.475 2.140 0.919; O -1.767 0.991 -1.363; O 2.130 0.910 0.510; O -0.515 -1.730 -1.661; O 0.013 -0.216 2.384; O 1.077 0.733 -2.076; O 1.336 -1.892 0.460; H 2.965 0.424 0.338; H 0.272 -2.276 -1.885; H -0.121 -1.142 2.707; H 1.707 -2.407 -0.291; H 1.950 0.277 -2.203; H -0.743 2.852 0.295; H -2.715 0.752 -1.175; H 2.348 1.862 0.391; H -0.792 -1.333 -2.512; H 0.146 2.541 1.572; H -1.726 1.975 -1.399; H 0.535 0.506 -2.863; H 2.026 -1.822 1.161; H 0.790 0.132 2.880; O 2.731 3.592 0.206; H 3.670 3.781 0.062; H 2.289 3.691 -0.674; O -0.990 0.013 -3.774; H -1.511 0.499 -3.095; H -1.417 0.166 -4.630; O 1.444 3.219 2.587; H 1.251 4.000 3.127; H 1.979 3.536 1.822; O -1.215 3.669 -1.210; H -1.720 4.486 -1.339; H -0.339 3.788 -1.652; O 3.241 -1.475 2.401; H 3.501 -2.140 3.056; H 2.956 -0.681 2.909; O 2.232 0.810 3.675; H 2.175 0.855 4.641; H 2.061 1.727 3.350; O 1.330 3.468 -2.120; H 1.673 3.787 -2.969; H 1.297 2.480 -2.189; O 4.493 -0.536 0.178; H 4.232 -0.983 1.019; H 5.290 -0.023 0.381; O 1.939 -2.945 -1.970; H 2.564 -2.242 -2.269; H 2.293 -3.794 -2.272; O -4.314 0.247 -0.905; H -4.149 -0.694 -0.676; H -4.847 0.224 -1.714; O 3.391 -0.676 -2.331; H 4.038 -0.474 -3.024; H 3.881 -0.636 -1.476; O -0.427 -2.800 3.163; H 0.410 -3.288 3.182; H -0.862 -3.079 2.330"}], "run_times": ["a search by a learned potential (OrbMol-v2, with a cheap continuum), with single points by B3LYP-D4 in C-PCM water in PySCF, 3 runs (3 to 31 atoms): 18 to 387 s each on 8 vCPUs (AMD EPYC).", "relaxation of the likeliest forms by B3LYP-D4 in C-PCM water, in PySCF (28 atoms): 905 s on 8 vCPUs (AMD EPYC).", "a search by a learned potential (OrbMol-v2, with a cheap continuum), with single points and forces by B3LYP-D4 in C-PCM water in PySCF, 2 runs (29 to 31 atoms): 241 to 1,011 s each on 8 vCPUs (AMD EPYC, Intel Xeon).", "relaxation of the likeliest forms by B3LYP-D4 in C-PCM water, in PySCF, 2 runs (3 to 4 atoms): 17 to 21 s each on 4 vCPUs (AMD EPYC).", "vibrations by B3LYP-D4 in C-PCM water, in PySCF, 2 runs (3 to 4 atoms): 5 to 14 s each on 4 vCPUs (AMD EPYC, Intel Xeon).", "def2-TZVPD single points in PySCF, in four functionals in SMD water, and in ωB97M-V also in C-PCM and a vacuum, 9 runs (3 to 28 atoms): 11 to 1,297 s each on 4 vCPUs (AMD EPYC, Intel Xeon).", "vibrations by B3LYP-D4 in C-PCM water, in PySCF, 4 runs (23 to 28 atoms): 664 to 868 s each on 16 vCPUs (AMD EPYC).", "a search of outer waters by a learned potential (OrbMol-v2, with a cheap continuum), 9 runs (40 to 64 atoms): 620 to 1,618 s each on 32 vCPUs (AMD EPYC, Intel Xeon).", "relaxation with outer waters by B3LYP-D4 in C-PCM water, in PySCF, 8 runs (40 to 64 atoms): 320 to 1,196 s each on 16 vCPUs (AMD EPYC, Intel Xeon).", "def2-TZVPD single points in PySCF, in three functionals in SMD water, 6 runs (59 to 64 atoms): 962 to 1,363 s each on 32 vCPUs (AMD EPYC, Intel Xeon).", "vibrations with outer waters by B3LYP-D4 in C-PCM water, in PySCF, 12 runs (40 to 62 atoms): 1,091 to 4,651 s each on 32 vCPUs (AMD EPYC, Intel Xeon).", "def2-TZVPD single points in PySCF, in three functionals in SMD water, 3 runs (40 atoms): 1,095 to 1,129 s each on 8 vCPUs (Intel Xeon).", "relaxation of the likeliest forms by B3LYP-D4 in C-PCM water, in PySCF (29 atoms): 1,540 s on 16 vCPUs (AMD EPYC).", "relaxation with outer waters by B3LYP-D4 in C-PCM water, in PySCF (62 atoms): 1,107 s on 32 vCPUs (AMD EPYC)."]}